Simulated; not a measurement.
{"subject": "ZnO with V on 1.39% of the Zn sites (5.9×10²⁰ cm⁻³)", "series": ["Dopants on 1.39% of the Zn sites of ZnO (5.9×10²⁰ cm⁻³)", "V on Zn in ZnO"], "host": {"name": "ZnO", "space_group": "P6_3mc", "conventional_vectors_ang": {"a": [3.235, 0.0, 0.0], "b": [-1.618, 2.802, 0.0], "c": [0.0, 0.0, 5.212]}, "about": "Its lattice was relaxed beforehand in our DFT code, with r²SCAN.", "conduction_edge_at": "Γ", "valence_edge_at": "Γ"}, "cell": {"about": "One neutral dopant in a periodic cell with the undoped lattice, so the dopants form an ordered array, all of them substitutional, with no pairs, clusters or compensating defects. It doesn't show whether so much can be dissolved, or how much of it would be active in a real sample. In particular, one neutral dopant can't form a negative DX centre by taking another's electron.", "formula": "Zn71O72V", "nearest_dopants_apart_ang": 11.2, "vectors_ang": [[-9.706, -5.604, 0.0], [-9.706, 5.604, 0.0], [0.0, 0.0, -15.635]]}, "structure": {"method": "r²SCAN in VASP 6.6.1 (our patched build), on a k-mesh of 3×3×3, through Γ, with our own optimiser. PBEsol first relaxed 7 starts with no symmetry in a cell of 72 atoms: the dopant on its site, with its neighbours moved out or in, with a bond broken in either of two ways, and shaken. r²SCAN then relaxed the lowest few there, each with the symmetry that it nearly had, and the best once more with no symmetry and a bond stretched. That search was repeated in a cell of 32 atoms, where free electrons cost more, and its best form, if new, was tried too. The lowest, and up to five others that might be lower at this concentration, were then relaxed in this cell. A form with less symmetry is taken only if it's lower by about 0.03 eV. In r²SCAN, a dopant whose valence differs from the replaced atom's began with a moment, and unless one is given lost it, or was lower without it. A hybrid's own relaxation, which wasn't run, might trap a carrier that this leaves free.", "known_error": "The search can miss a lower form for a dopant with two or more spare electrons. ", "site": "Zn site, beside 4 O", "point_group": "3m", "keeps_the_site's_symmetry": true, "dopant's_move_ang": 0.04, "bonds_ang": ["O 1.912", "O 1.912", "O 1.912", "O 1.930"], "moment_bohr_magnetons": 2.03, "the_replaced_atom's_bonds_ang": ["O 1.971", "O 1.971", "O 1.971", "O 1.978"], "atoms_near_the_dopant_ang": ["V 0.000 0.000 0.000", "O 0.000 1.826 -0.570", "O 1.581 -0.913 -0.570", "O -1.581 -0.913 -0.570", "O 0.000 0.000 1.930", "O 0.000 0.000 -3.142", "Zn -1.638 -0.946 -2.603", "Zn 0.000 1.892 -2.603", "Zn 1.638 -0.946 -2.603", "Zn -1.634 -0.943 2.667", "Zn 0.000 1.887 2.667", "Zn 1.634 -0.943 2.667", "Zn -3.270 0.007 0.050", "Zn 1.629 -2.836 0.050", "Zn -1.629 -2.836 0.050", "Zn 1.641 2.828 0.050", "Zn -1.641 2.828 0.050", "Zn 3.270 0.007 0.050", "O 0.000 -3.724 -0.589", "O 3.225 1.862 -0.589", "O -3.225 1.862 -0.589", "O -3.228 0.001 2.015", "O 1.614 -2.796 2.015", "O -1.614 -2.796 2.015", "O 1.615 2.796 2.015", "O -1.615 2.796 2.015", "O 3.228 0.001 2.015"]}, "lattice_strain": {"method": "r²SCAN in VASP 6.6.1 (our patched build): the doped cell's stress, less the undoped cell's and corrected for the plane waves' cutoff and the forces left on its atoms, over the host's stiffness. This is the strain that would free the cell, to first order, averaged over the dopant's orientations. It includes the free carriers' own effect. The bands below are at the undoped lattice, and the gap's further change is the undoped host's under this strain, in r²SCAN.", "known_error": "Against measured lattices, for 17 dopants in Si, Ge, diamond, GaAs, GaSb and two oxides, the median error in the strain over the dopants' density was 0.25 Å³, or 9%, with every sign right, which passed our check. In those oxides, Nb's in SrTiO₃ was 1% too large, and Sn's in In₂O₃ 37% too small. It has no layered host.", "mean_linear_strain_percent": 0.085, "by_axis_percent": {"across c": 0.088, "along c": 0.079}, "linear_strain_over_the_dopants'_density_ang3": 1.44, "gap's_further_change_eV": -0.004}, "bands": {"method": "Each method is a self-consistent run in VASP 6.6.1 (our patched build) on the structure above, with a Gaussian smearing of 0.08 eV and no spin–orbit coupling. Our own script unfolds its orbitals by projecting them on the host's Bloch states. A doped cell's band edge is where most of the weight of the host's edge state has gone, so the dopant's own states may lie in the gap beyond it. Where the dopant splits degenerate states, an edge or valley is the mean of those that fold onto one k-point of the cell. Changes are from the same cell with no dopant, and an edge's own shift is against the mean potential at the cores of the host's atoms beyond the dopant's neighbours. A share on an atom is that of the weight within all the atoms' spheres. Carriers count as free where over half of their orbital (or 35%, if that gives a whole number of them) lies on the host's few states nearest the edge, or nearly all on its nearest dozen, and the edge itself holds some. Two filled orbitals that share one such state evenly count as one. The plane waves reach 430 eV, with the PAW files O_GW, V_sv and Zn_GW. The undoped host's Fermi surface for that many carriers comes from fine k-meshes of its primitive cell, in the same method, at 0 K, and gives the rigid bands' values. The unfolded band's shift and slope at one pair of k-points then give the values with the dopant, and those with the same carriers in a uniform background in its place. Those points lie away from the array's Bragg planes, on HSE06's surface for the nearest of 0.5, 1, 2 or 3 carriers in the cell. An ordered array also slows an orbital just by mixing in the host's states that it folds nearby, as a random alloy wouldn't. So the slope is divided by that which the same mixture of up to 14 of the nearest would have in the rigid bands. The Fermi level and the edges keep the array's repulsion between those states, except among nearly level ones, whose mean is taken. The optical mass is ne²/ε₀ωp², with ωp unscreened, so a measured plasma edge lies lower by about √ε∞. It has no enhancement by phonons. None of these functionals has the carriers' dynamical screening, which narrows a real doped crystal's gap, and only the hybrid has part of their exchange. The absorption edge is the lowest vertical transition that the carriers don't block, whether or not it's allowed, with no excitons or band tails. The band that holds no carriers is taken to shift as its edge does. The array folds host states near the conduction edge onto each other, and the dopant's self-consistent potential mixes them. The scattering potential is the root-mean-square matrix element between those that first become nearly level, about 0.54 eV from the edge and 0.40 Å⁻¹ apart, times the cell's volume. Where a second band is nearly level at the same wavevector, the mean includes the element with it too, which may be zero by symmetry. In the Born approximation the rate of scattering between them goes as its square. It isn't a mobility, and says nothing of scattering between other states. It's left out where the dopant mixes them strongly with further levels. Levels are from the doped cell's valence edge, and their ranges are over the k-points that were run. The dopant's own are the states with over a quarter of their weight on it, within the energies that were looked at.", "known_error": "The masses missed our check against measured plasma energies: for 10 pairs of host and dopant, HSE06's median error was 32%, and the meta-GGAs' 19 to 34%. In HSE06, Mo in In₂O₃ got no mass, and counts as a miss. P in Ge was within 1%, Sn in In₂O₃ about 10% too light, C in GaAs 45% too heavy, and Nb in SrTiO₃ 65% too light. Two labs' masses for Al in ZnO themselves differ by a factor of 1.8. The rise of the absorption edge, or of the Fermi level over the valence edge, missed our check: for 10 donors in oxides and GaN, HSE06's was always above the measured one, by a median of 0.24 eV, or 82%, and the meta-GGAs' by 0.23 to 0.29 eV. It had the right order in 39 of the 41 pairs of one lab's samples that differ by over 0.05 eV. The gap's narrowing by carriers missed our check: for Si in β-Ga₂O₃ and Zn in GaAs, HSE06 gave only about 12% of that inferred from measurements, and the meta-GGAs about 5%. Which of a dopant's carriers are bound, and its own levels, weren't checked against measurements, and one dopant in a cell can't be a mixture of charge states. Mo on 6.25% of In₂O₃'s In sites has no free electrons here in HSE06, though measured Mo-doped films have 2 to 5×10²⁰ cm⁻³. In our tests on F in ZnO and Al in Si, a cutoff of 620 eV with finer grids moved the meta-GGAs' change of gap, Fermi level and mass by at most 1%. For Al in 54 atoms of Si, a finer k-mesh moved HSE06's by 3%, 1% and under 1%. The array's shape matters. For 147 dopants in two shapes of cell, scaled to one concentration, r²SCAN's change of gap differed by a median of 0.012 eV (28% of it), and for one in ten by over 0.04 eV, or more than its own size. Between two shapes of cell, for 120 donors and acceptors in r²SCAN, the dopant's effect on the Fermi level differed by a median of 0.006 eV (2% of its depth), and for one in ten by over 0.04 eV (9%). Its effect on the mass differed by under 4% of the mass for nine in ten. ", "r²SCAN, a meta-GGA": {"k_mesh": "3×3×3, through Γ", "spin": "It was started with a moment, and the array's moments are all parallel. An edge's level is the two spins' mean.", "outcome": "Each dopant gives 1 free electron to the host's conduction band, or 5.9×10²⁰ cm⁻³.", "moment_bohr_magnetons": {"cell": 2.03, "in_the_dopant's_sphere": 1.83, "in_its_neighbours'": 0.02}, "undoped_gap_eV": 1.232, "gap_change_eV": 0.026, "conduction_edge": {"shift_eV": -0.001, "weight_kept_percent": 100, "on_the_dopant_percent": 0.5, "minority_spin_over_majority_eV": 0.008}, "valence_edge": {"shift_eV": -0.027, "weight_kept_percent": 95, "on_the_dopant_percent": 0.1, "split_in_the_majority_spin_between": [{"shift_eV": -0.286, "weight_percent": 12}, {"shift_eV": 0.009, "weight_percent": 82}], "minority_spin_over_majority_eV": 0.002}, "free_electrons": {"with_the_dopant": {"fermi_level_above_the_conduction_edge_eV": 0.85, "fermi_level_above_the_valence_edge_eV": 2.109, "absorption_edge's_rise_eV": 0.961, "optical_mass_in_electron_masses": 0.4, "unscreened_plasma_energy_eV": 1.42}, "undoped_in_a_uniform_background": {"gap_change_eV": -0.012, "fermi_level_above_the_conduction_edge_eV": 0.872, "absorption_edge's_rise_eV": 0.946, "optical_mass_in_electron_masses": 0.395, "unscreened_plasma_energy_eV": 1.43}, "undoped_with_rigid_bands": {"fermi_level_above_the_conduction_edge_eV": 0.869, "absorption_edge's_rise_eV": 0.955, "optical_mass_in_electron_masses": 0.395, "optical_mass_by_axis": {"across c": 0.401, "along c": 0.384}, "unscreened_plasma_energy_eV": 1.43, "states_at_the_fermi_level_per_eV_cm3": 1.4e+21}, "rigid_bands'_change_with_spin_orbit_coupling": {"fermi_level's_depth_eV": 0.0, "optical_mass_percent": 0}}, "band_at_the_fermi_surface": {"slope_over_the_undoped_band's": 0.99, "with_only_the_seven_nearest_put_down_to_the_array": 0.99, "with_the_array's_own_slowing": 0.99, "weight_kept_percent": 98, "on_the_dopant_percent": 1.1, "mostly_in_its_shell": "d", "on_the_replaced_atom_when_undoped_percent": 0.6}, "scattering_potential_for_electrons_eV_ang3": 9.0, "dopant's_own_levels": [{"shell": "d", "lies": "in the conduction band", "spin": "majority", "mean_eV": 1.32, "range_eV": [1.32, 1.32], "filled_percent": 100, "on_the_dopant_percent": 81}, {"shell": "d", "lies": "in the conduction band", "spin": "majority", "mean_eV": 3.6, "range_eV": [3.51, 3.9], "filled_percent": 0, "on_the_dopant_percent": 66}, {"shell": "d", "lies": "in the conduction band", "spin": "minority", "mean_eV": 4.54, "range_eV": [4.17, 4.76], "filled_percent": 0, "on_the_dopant_percent": 63}], "energies_looked_at_eV": [-1.2, 4.8]}, "TASK, a meta-GGA made for band gaps": {"k_mesh": "3×3×3, through Γ", "spin": "It was started with a moment, and the array's moments are all parallel. An edge's level is the two spins' mean.", "outcome": "Each dopant gives 1 free electron to the host's conduction band, or 5.9×10²⁰ cm⁻³.", "moment_bohr_magnetons": {"cell": 2.09, "in_the_dopant's_sphere": 1.97, "in_its_neighbours'": -0.11}, "undoped_gap_eV": 2.066, "gap_change_eV": 0.01, "conduction_edge": {"shift_eV": -0.014, "weight_kept_percent": 100, "on_the_dopant_percent": 0.4, "minority_spin_over_majority_eV": 0.019}, "valence_edge": {"shift_eV": -0.025, "weight_kept_percent": 95, "on_the_dopant_percent": 0.1, "split_in_the_majority_spin_between": [{"shift_eV": -0.293, "weight_percent": 12}, {"shift_eV": 0.013, "weight_percent": 82}], "minority_spin_over_majority_eV": 0.002}, "free_electrons": {"with_the_dopant": {"fermi_level_above_the_conduction_edge_eV": 0.769, "fermi_level_above_the_valence_edge_eV": 2.846, "absorption_edge's_rise_eV": 0.865, "optical_mass_in_electron_masses": 0.408, "unscreened_plasma_energy_eV": 1.41}, "undoped_in_a_uniform_background": {"gap_change_eV": -0.029, "fermi_level_above_the_conduction_edge_eV": 0.793, "absorption_edge's_rise_eV": 0.852, "optical_mass_in_electron_masses": 0.397, "unscreened_plasma_energy_eV": 1.43}, "undoped_with_rigid_bands": {"fermi_level_above_the_conduction_edge_eV": 0.789, "absorption_edge's_rise_eV": 0.877, "optical_mass_in_electron_masses": 0.398, "optical_mass_by_axis": {"across c": 0.404, "along c": 0.386}, "unscreened_plasma_energy_eV": 1.43, "states_at_the_fermi_level_per_eV_cm3": 1.4e+21}}, "band_at_the_fermi_surface": {"slope_over_the_undoped_band's": 0.97, "with_only_the_seven_nearest_put_down_to_the_array": 0.97, "with_the_array's_own_slowing": 0.97, "weight_kept_percent": 96, "on_the_dopant_percent": 2.4, "mostly_in_its_shell": "d", "on_the_replaced_atom_when_undoped_percent": 0.7}, "scattering_potential_for_electrons_eV_ang3": 17.0, "impurity_bands_in_the_gap": [{"spin": "majority", "mean_eV": 1.47, "range_eV": [1.47, 1.48], "filled_percent": 100, "on_the_dopant_percent": 81, "on_its_neighbours_percent": 12, "can_hold_electrons": 2}], "dopant's_own_levels": [{"shell": "d", "lies": "in the gap", "spin": "majority", "mean_eV": 1.47, "range_eV": [1.47, 1.48], "filled_percent": 100, "on_the_dopant_percent": 81}, {"shell": "d", "lies": "in the conduction band", "spin": "majority", "mean_eV": 3.57, "range_eV": [3.33, 3.83], "filled_percent": 0, "on_the_dopant_percent": 70}, {"shell": "d", "lies": "in the conduction band", "spin": "minority", "mean_eV": 5.21, "range_eV": [4.97, 5.59], "filled_percent": 0, "on_the_dopant_percent": 70}], "energies_looked_at_eV": [-1.1, 5.6]}, "LAK, a meta-GGA made for gaps and bonding": {"k_mesh": "3×3×3, through Γ", "spin": "It was started with a moment, and the array's moments are all parallel. An edge's level is the two spins' mean.", "outcome": "Each dopant gives 1 free electron to the host's conduction band, or 5.9×10²⁰ cm⁻³.", "moment_bohr_magnetons": {"cell": 2.03, "in_the_dopant's_sphere": 1.84, "in_its_neighbours'": 0.03}, "undoped_gap_eV": 1.463, "gap_change_eV": 0.03, "conduction_edge": {"shift_eV": 0.004, "weight_kept_percent": 100, "on_the_dopant_percent": 0.5, "minority_spin_over_majority_eV": 0.008}, "valence_edge": {"shift_eV": -0.027, "weight_kept_percent": 95, "on_the_dopant_percent": 0.1, "split_in_the_majority_spin_between": [{"shift_eV": -0.286, "weight_percent": 12}, {"shift_eV": 0.01, "weight_percent": 82}], "minority_spin_over_majority_eV": 0.002}, "free_electrons": {"with_the_dopant": {"fermi_level_above_the_conduction_edge_eV": 0.816, "fermi_level_above_the_valence_edge_eV": 2.309, "absorption_edge's_rise_eV": 0.931, "optical_mass_in_electron_masses": 0.403, "unscreened_plasma_energy_eV": 1.42}, "undoped_in_a_uniform_background": {"gap_change_eV": -0.004, "fermi_level_above_the_conduction_edge_eV": 0.836, "absorption_edge's_rise_eV": 0.918, "optical_mass_in_electron_masses": 0.398, "unscreened_plasma_energy_eV": 1.43}, "undoped_with_rigid_bands": {"fermi_level_above_the_conduction_edge_eV": 0.835, "absorption_edge's_rise_eV": 0.921, "optical_mass_in_electron_masses": 0.398, "optical_mass_by_axis": {"across c": 0.403, "along c": 0.388}, "unscreened_plasma_energy_eV": 1.43, "states_at_the_fermi_level_per_eV_cm3": 1.4e+21}}, "band_at_the_fermi_surface": {"slope_over_the_undoped_band's": 0.99, "with_only_the_seven_nearest_put_down_to_the_array": 0.99, "with_the_array's_own_slowing": 0.99, "weight_kept_percent": 98, "on_the_dopant_percent": 1.1, "mostly_in_its_shell": "d", "on_the_replaced_atom_when_undoped_percent": 0.7}, "scattering_potential_for_electrons_eV_ang3": 16.0, "impurity_bands_in_the_gap": [{"spin": "majority", "mean_eV": 1.2, "range_eV": [1.19, 1.2], "filled_percent": 100, "on_the_dopant_percent": 80, "on_its_neighbours_percent": 13, "can_hold_electrons": 2}], "dopant's_own_levels": [{"shell": "d", "lies": "in the gap", "spin": "majority", "mean_eV": 1.2, "range_eV": [1.19, 1.2], "filled_percent": 100, "on_the_dopant_percent": 80}, {"shell": "d", "lies": "in the conduction band", "spin": "majority", "mean_eV": 3.7, "range_eV": [3.59, 4.05], "filled_percent": 0, "on_the_dopant_percent": 66}, {"shell": "d", "lies": "in the conduction band", "spin": "minority", "mean_eV": 4.7, "range_eV": [4.37, 4.95], "filled_percent": 0, "on_the_dopant_percent": 62}], "energies_looked_at_eV": [-1.2, 5.0]}, "no_result": {"HSE06": "It wasn't run in this cell."}, "agreement": "The methods agree on the number of free carriers. At the undoped lattice the gap widens in r²SCAN, TASK and LAK. Against the rigid bands', the optical mass changes by no more than 8% in r²SCAN, TASK and LAK."}, "run_times": ["PBEsol relaxation of a doped cell in VASP, 7 runs (72 atoms): 514 to 1,598 s each on 16 vCPUs (AMD EPYC).", "r²SCAN relaxation of a doped cell in VASP, 5 runs (32 to 144 atoms): 1,726 to 8,752 s each on 32 vCPUs (AMD EPYC, Intel Xeon).", "PBEsol relaxation of a doped cell in VASP, 7 runs (32 atoms): 168 to 386 s each on 8 vCPUs (AMD EPYC).", "r²SCAN relaxation of a doped cell in VASP, 2 runs (32 atoms): 788 to 1,592 s each on 16 vCPUs (AMD EPYC, Intel Xeon).", "r²SCAN bands of the doped cell in VASP (144 atoms): 5,603 s on 32 vCPUs (Intel Xeon).", "r²SCAN bands of the undoped cell in VASP (144 atoms): 1,694 s on 32 vCPUs (AMD EPYC).", "r²SCAN bands of the undoped cell with carriers in a uniform background in VASP (144 atoms): 1,873 s on 32 vCPUs (Intel Xeon).", "TASK bands of the doped cell in VASP (144 atoms): 9,344 s on 32 vCPUs (AMD EPYC).", "TASK bands of the undoped cell in VASP (144 atoms): 2,910 s on 32 vCPUs (Intel Xeon).", "TASK bands of the undoped cell with carriers in a uniform background in VASP (144 atoms): 2,340 s on 32 vCPUs (AMD EPYC).", "LAK bands of the doped cell in VASP (144 atoms): 4,508 s on 32 vCPUs (AMD EPYC).", "LAK bands of the undoped cell in VASP (144 atoms): 3,335 s on 32 vCPUs (AMD EPYC).", "LAK bands of the undoped cell with carriers in a uniform background in VASP (144 atoms): 2,055 s on 32 vCPUs (AMD EPYC).", "r²SCAN stress of the doped cell in VASP (144 atoms): 11,796 s on 32 vCPUs (AMD EPYC).", "r²SCAN stress of the undoped cell in VASP (144 atoms): 1,878 s on 32 vCPUs (Intel Xeon)."]}